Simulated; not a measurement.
{"formula": "LaRuSi", "space_group": "P4/nmm", "property": "Bader charges", "method": {"name": "r²SCAN, with Bader's analysis of the density", "program": "our DFT code", "known_error": "In our tests on over 100 crystals, our DFT code's and VASP's mean charges of an element differed by 0.01 e in the median, and by about 0.3 e at most, in perchlorates, where our DFT code's match a calculation with all the electrons."}, "notes": ["A Bader charge is not an oxidation state: in a salt it's usually smaller, and in an alloy it also counts how the atoms share the space.", "Our own script averages the atoms' charges, and gives any maximum of the density on a bond between two like atoms of a non-metal or metalloid to those atoms.", "Electrons between the atoms, as in an electride, count as an atom's unless the density has a maximum there."], "values": {"mean_charges_e": {"La": 1.26, "Ru": -0.98, "Si": -0.27}, "mean_basin_volumes_Å3": {"La": 26.1, "Ru": 18.7, "Si": 20.1}}, "structure": {"origin_choice": 2, "cell": {"a": 4.247, "c": 7.191}, "sites": [["La", "2c", 0.25, 0.25, 0.3132], ["Ru", "2a", 0.75, 0.25, 0], ["Si", "2c", 0.25, 0.25, 0.8373]], "relaxed_in": "r²SCAN", "starting_structure": "a measured one from the Crystallography Open Database"}, "ground_state": {"method": "r²SCAN", "program": "our DFT code", "energy_above_hull_meV_per_atom": 0, "magnetic_order": "none"}, "run_times": {"this_property": ["Our DFT code, r²SCAN single point with Bader charges (6 atoms, 640 k-points): 24 s on 4 vCPUs (AMD EPYC)."]}}